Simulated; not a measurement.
{"formula": "IrSbSe4", "space_group": "C2/m", "property": "infrared spectrum", "method": {"name": "r²SCAN+rVV10, from the harmonic vibrations at Γ and the Born charges, with the response to a field in r²SCAN", "program": "dft", "known_error": "In our tests of r²SCAN on 200 measured infrared and Raman lines of 41 crystals, half of the frequencies were within 1.6% and nine in ten within 7%, soft ones worst, but no intensity was compared with a measurement."}, "notes": ["By symmetry, the optical modes are 4Ag + 2Bg, seen in Raman spectra alone; and 3Au + 6Bu, seen in infrared spectra alone.", "Only a few kinds of bond are examined in naming a mode's motion, so it may also stretch others.", "The lines are at their harmonic, transverse frequencies. Stability away from Γ wasn't calculated. Intensities are areas, averaged over directions and for a mole of the formula as it's written. A relative one has the largest as 100, and is null where symmetry forbids the line. Brackets give the direction of the field that is absorbed. Only the main shares of the kinetic energy are given.", "The values leave out spin–orbit coupling.", "The remaining notes are on the crystal's structure and ground state.", "Without spin–orbit coupling, a narrow gap in r²SCAN+rVV10 of a compound of Sb, Te, Hg or Tl can be too wide as well as too narrow."], "structure": {"cell": {"a": 13.192, "b": 3.764, "c": 6.516, "beta": 117.69}, "sites": [["Ir", "2a", 0, 0, 0], ["Sb", "2d", 0, 0.5, 0.5], ["Se", "4i", 0.1271, 0, 0.8128], ["Se", "4i", 0.3846, 0, 0.742]], "relaxed_in": "r²SCAN+rVV10", "starting_structure": "a calculated one from the Alexandria database"}, "values": {"infrared_active_lines": 9, "strongest_line_cm-1": 162, "its_intensity_km_per_mol": 257, "total_intensity_km_per_mol": 780, "highest_polar_longitudinal_frequency_cm-1": 243, "lines": [{"frequency_cm-1": 84, "symmetry": "Bu (⊥ b)", "relative_intensity": 2, "raman_active": false, "kinetic_energy": "Se 48%, Sb 30%, Ir 22%"}, {"frequency_cm-1": 93, "symmetry": "Au (∥ b)", "relative_intensity": 51, "raman_active": false, "kinetic_energy": "Sb 50%, Se 32%, Ir 18%"}, {"frequency_cm-1": 149, "symmetry": "Bu (⊥ b)", "relative_intensity": 49, "raman_active": false, "kinetic_energy": "Se 60%, Sb 38%"}, {"frequency_cm-1": 158, "symmetry": "Bg", "relative_intensity": null, "raman_active": true, "kinetic_energy": "Se 100%", "motion": "stretches Sb–Se"}, {"frequency_cm-1": 162, "symmetry": "Au (∥ b)", "relative_intensity": 100, "raman_active": false, "kinetic_energy": "Se 67%, Sb 31%", "motion": "stretches Sb–Se"}, {"frequency_cm-1": 166, "symmetry": "Ag", "relative_intensity": null, "raman_active": true, "kinetic_energy": "Se 100%"}, {"frequency_cm-1": 175, "symmetry": "Bg", "relative_intensity": null, "raman_active": true, "kinetic_energy": "Se 100%", "motion": "stretches Ir–Se"}, {"frequency_cm-1": 186, "symmetry": "Bu (⊥ b)", "relative_intensity": 15, "raman_active": false, "kinetic_energy": "Ir 65%, Se 32%", "motion": "stretches Ir–Se"}, {"frequency_cm-1": 188, "symmetry": "Ag", "relative_intensity": null, "raman_active": true, "kinetic_energy": "Se 100%"}, {"frequency_cm-1": 197, "symmetry": "Ag", "relative_intensity": null, "raman_active": true, "kinetic_energy": "Se 100%", "motion": "stretches Sb–Se"}, {"frequency_cm-1": 202, "symmetry": "Au (∥ b)", "relative_intensity": 11, "raman_active": false, "kinetic_energy": "Se 50%, Ir 50%", "motion": "stretches Ir–Se"}, {"frequency_cm-1": 209, "symmetry": "Bu (⊥ b)", "relative_intensity": 9, "raman_active": false, "kinetic_energy": "Se 57%, Ir 27%, Sb 16%", "motion": "stretches Ir–Se"}, {"frequency_cm-1": 216, "symmetry": "Ag", "relative_intensity": null, "raman_active": true, "kinetic_energy": "Se 100%", "motion": "stretches Ir–Se"}, {"frequency_cm-1": 232, "symmetry": "Bu (⊥ b)", "relative_intensity": 65, "raman_active": false, "kinetic_energy": "Sb 48%, Se 47%", "motion": "stretches Sb–Se"}, {"frequency_cm-1": 242, "symmetry": "Bu (⊥ b)", "relative_intensity": 2, "raman_active": false, "kinetic_energy": "Se 56%, Sb 26%, Ir 18%", "motion": "stretches Sb–Se"}]}, "ground_state": {"method": "r²SCAN+rVV10", "program": "dft", "energy_above_hull_meV_per_atom": 0, "magnetic_order": "none"}, "notes_on_the_results": {"notes": ["The Born charges, as means over directions and each element's atoms, are −0.89 for Ir, 4.29 for Sb and −0.85 for Se. A line's dipole needn't follow from the mean Born charges, since their principal values run from −3.05 to 0.34 for Ir, from 1.38 to 5.97 for Sb and from −1.91 to 0.39 for Se."]}, "run_times": {"this_property": ["r²SCAN+rVV10 finite-difference Γ-point phonons with their ground state (6 atoms, 160 k-points): 42 s on 16 vCPUs (AMD EPYC).", "r²SCAN DFPT permittivity and Born charges with their ground state (6 atoms, 160 k-points, 640-point k-mesh for the density and further k-points of its own for the field's response): 78 s on 16 vCPUs (AMD EPYC).", "Together these used 32 vCPU-minutes."]}}